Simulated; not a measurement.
{"formula": "Ca3BiN", "space_group": "Pm-3m", "property": "point defect", "of": {"defect": "interstitial Ca"}, "method": {"name": "HSE06 supercell at one k-point, with the atoms held where r²SCAN left them after a search in PBEsol, and corrected for its size", "program": "VASP 6.6.1, with our DFT code for the band gap and the permittivities, and pydefect 0.10.1 for the correction", "known_error": "This sort of defect wasn't checked systematically, but donors' levels deeper than 0.1 eV were 0.3 eV from measured ones on average, and anion vacancies' 0.5 eV."}, "notes": ["Charges from +2 to 0 were calculated, in a supercell of 50 atoms whose images lie 10.9 Å apart. There, at one mean-value k-point, away from Γ, VASP relaxed eight defect structures with PBEsol, and then, with r²SCAN, the best at each charge that the defect held. A relaxation stops, often at its first step in the second functional, once it is predicted to gain under 4 meV more in the first or 8 meV in the second, and that gain is counted. One that runs out of steps may have up to 50 meV left. The size correction (after Kumagai and Oba) uses a static permittivity of 24.", "Only its likeliest places were calculated, so a lower one may have been missed. Only the nearest neighbours are listed, so longer bonds may be left out.", "A shallow level's depth isn't the hybrid's own, since the model takes its mass and permittivity from the study in r²SCAN.", "The remaining notes are on the crystal's structure and ground state.", "The ground state's two gaps alone don't show whether spin–orbit coupling has inverted the bands.", "Without spin–orbit coupling, the gap in r²SCAN of a compound of Pb, Bi or Po can be far wider than the real one, as it is in PbTe and Bi₂Te₃.", "With spin–orbit coupling a gap in r²SCAN is usually too narrow, unless the bands are inverted, so it needn't be nearer the real one than the gap without."], "caution": "Some of these results are doubtful; see the notes after them.", "structure": {"cell": {"a": 4.885}, "sites": [["Ca", "3c", 0, 0.5, 0.5], ["Bi", "1a", 0, 0, 0], ["N", "1b", 0.5, 0.5, 0.5]], "relaxed_in": "r²SCAN", "starting_structure": "a measured one from the Crystallography Open Database"}, "values": {"host_band_gap_eV": 1.05, "stable_charges": [2, 1, 0], "further_charges_may_be_stable": true, "transition_levels": [{"charges": "+2/+1", "above_valence_band_eV": 1.02, "below_conduction_band_eV": 0.03, "kind": "shallow donor"}, {"charges": "+1/0", "above_valence_band_eV": 1.05, "below_conduction_band_eV": 0.0, "kind": "shallow donor"}]}, "ground_state": {"method": "r²SCAN", "program": "our DFT code", "energy_above_hull_meV_per_atom": 0, "magnetic_order": "none"}, "notes_on_the_results": {"notes": ["VASP then ran HSE06 on three of the defect's structures and on the perfect cell, with the atoms held. Those are the states that were stable in r²SCAN or might become so, and the hybrid hasn't tested any other charge. The valence-band top is the perfect cell's highest level, moved by r²SCAN's step from its k-point to the true top, and the gap of 1.1 eV is HSE06's by our DFT code. These values leave out spin–orbit coupling, which narrows the ground state's gap by 0.34 eV.", "As the Fermi level rises through the gap, the defect's charge goes from +2 to +1, then 0. (+2/+1) is shallow: no deeper state of its electron was found, and a hydrogen-like model with a calculated band mass of 0.32 free-electron masses binds it by roughly 0.03 eV. (+1/0) is shallow: no deeper state of its electron was found, and a hydrogen-like model with a calculated band mass of 0.32 free-electron masses binds it by under 0.01 eV. No negative state was found to be stable in the gap.", "Counting from the valence-band top, the study from r²SCAN's energies, in the same gap, has (+2/+1) shallow, about 0.03 eV from the conduction-band bottom by a hydrogen-like model; (+1/0) shallow, under 0.01 eV from the conduction-band bottom by a hydrogen-like model.", "At a charge of +2, it has 2 N at 2.38 Å, 1 Ca at 2.53 Å and 2 Bi at 2.95 Å, and one Ca atom has moved 1.3 Å away from it.", "No run was made at a negative charge, since the search stops where PBEsol shows no level of the defect's own for more electrons, so such a state isn't ruled out."]}, "run_times": {"this_property": ["Our DFT code, HSE06 single point (5 atoms, 128 k-points): 8 s on 16 vCPUs (AMD EPYC).", "Our DFT code, r²SCAN single point with band energies (5 atoms, 256 k-points, bands at 4 k-points): 8 s on 4 vCPUs (Intel Xeon).", "Our DFT code, r²SCAN DFPT Γ-point phonons, permittivity and Born charges with their ground state (5 atoms, 500 k-points, 2,916-point k-mesh for the density and further k-points of its own for the field's response): 59 s on 4 vCPUs (AMD EPYC 9R45).", "pydefect, finite-size charge corrections, 9 runs: 2 s each on 4 vCPUs, summing to 18 s.", "Its runs, timed or not, include those on the perfect crystal, and the semilocal search for the defect's structures."]}}